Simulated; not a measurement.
{"formula": "K2S2", "space_group": "P-62m", "property": "electronic permittivity and Born charges", "method": {"name": "HSE06 perturbation theory, with the ions held, on the structure from r²SCAN+rVV10", "program": "dft", "known_error": "In our tests of HSE06 on 19 crystals without moments, the electronic permittivity was typically 2% from the measured one, and at worst 35% too low."}, "notes": ["The indices and the reflectance, at normal incidence, hold well below the gap and above the vibrations, and the polarisability is by Clausius and Mossotti's relation. A single permittivity is a mean over directions, and the single index and the reflectance follow from the mean electronic permittivity. The principal indices are listed lowest first, and the birefringence is their spread.", "Tensors have x along a and y in the plane of a and b, and a Born tensor is that of the atom at its site's listed position, with a row for each direction of the field. An element's sites are numbered in the structure's order.", "The structure's stability wasn't tested in HSE06.", "The remaining notes are on the crystal's structure and ground state.", "The gap in r²SCAN+rVV10 is typically 20 to 30% too narrow, by our tests."], "structure": {"cell": {"a": 8.45, "c": 5.779}, "sites": [["K", "3f", 0.3074, 0, 0], ["K", "3g", 0.6422, 0, 0.5], ["S", "2e", 0, 0, 0.3164], ["S", "4h", "1/3", "2/3", 0.185]], "relaxed_in": "r²SCAN+rVV10", "starting_structure": "a calculated one from the Materials Project"}, "values": {"electronic_permittivity": 2.94, "refractive_index": 1.71, "principal_refractive_indices": [1.639, 1.639, 1.858], "birefringence": 0.219, "reflectance_below_the_gap": 0.069, "electronic_polarisability_Å3_per_formula_unit": 11.2, "electronic_permittivity_tensor": [[2.68, 0, 0], [0, 2.68, 0], [0, 0, 3.45]], "born_charges_e": [{"site": "K1", "mean": 1.05, "tensor": [[1.1, 0, 0], [0, 1.12, 0], [0, 0, 0.92]]}, {"site": "K2", "mean": 1.12, "tensor": [[1.13, 0, 0], [0, 1.1, 0], [0, 0, 1.15]]}, {"site": "S1", "mean": -1.08, "tensor": [[-1.11, 0, 0], [0, -1.11, 0], [0, 0, -1.02]]}, {"site": "S2", "mean": -1.09, "tensor": [[-1.11, 0, 0], [0, -1.11, 0], [0, 0, -1.04]]}]}, "ground_state": {"method": "r²SCAN+rVV10", "program": "dft", "energy_above_hull_meV_per_atom": 0, "magnetic_order": "none"}, "run_times": {"this_property": ["HSE06 single point (12 atoms, 3×3×3 k-mesh): 16 s on 16 vCPUs (AMD EPYC).", "HSE06 DFPT permittivity and Born charges with their ground state (12 atoms, 3×3×3 k-mesh, 96-point k-mesh for the field's response in a reduced basis, 6×6×6 k-mesh for the sum of the electric susceptibility, 2×2×2 k-mesh for the exact exchange in that response): 16 min on 32 vCPUs (AMD EPYC).", "Together these used 8.7 vCPU-hours."]}}